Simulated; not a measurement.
{"formula": "C15H16INO3", "space_group": "P2_1", "property": "orbital make-up of the electronic states", "method": {"name": "r²SCAN+rVV10, with Löwdin's projections of the states", "program": "our DFT code", "known_error": "In our tests on 61 crystals, our DFT code and VASP agreed within 0.05 eV on a centre and 1 point on a share nine times in ten, but another choice of orbitals often changes a share by 10 to 60% of itself, and typically moves a centre by 0.1 eV, or by 0.3 for an early metal's d and 0.7 for a metal's p."}, "notes": ["Our DFT code projects the states on free atoms' orbitals, made orthogonal by Löwdin's method, and our own script averages over energy, so counts and shares are approximate.", "A shell's centre is the mean energy of the middle 80% of its filled states, over all its element's atoms, and its marks are the means around their 10% and 90% points. Its count includes its share of the bonds, so a formally empty shell has one too.", "Energies are from the valence-band top, and states are counted down to −12 eV. A shell may have gaps between its marks, so its centre is a mean and needn't be a level. Weight in a distant band can pull a mark far out, and the centre too.", "The shares of the highest filled and the lowest empty state are means over any states that are degenerate with them. Those within 0.3 eV can differ, since a flatter band nearby can outweigh that state.", "The rest of the states lies in shells that aren't named, such as most elements' outer s, or in no orbital, as between the atoms.", "These states are calculated without spin–orbit coupling, which would split I 5p.", "The remaining notes are on the crystal's structure and ground state.", "In a crystal of molecules, the gap in r²SCAN+rVV10 was typically 35 to 45% narrower than by G₀W₀ in our tests.", "With spin–orbit coupling a gap in r²SCAN+rVV10 is usually too narrow, so it needn't be nearer the real one than the gap without."], "caution": "Some of these results are doubtful; see the notes after them.", "values": {"filled_shells": {"C 2p": {"electrons_per_atom": 2.8, "centre_eV": -4.47, "lower_mark_eV": -9.0, "upper_mark_eV": -0.9}, "H 1s": {"electrons_per_atom": 0.7, "centre_eV": -5.0, "lower_mark_eV": -9.4, "upper_mark_eV": -2.1}, "O 2p": {"electrons_per_atom": 4.5, "centre_eV": -3.51, "lower_mark_eV": -7.3, "upper_mark_eV": -0.8}, "N 2p": {"electrons_per_atom": 3.4, "centre_eV": -5.3, "lower_mark_eV": -10.9, "upper_mark_eV": -0.9}, "I 5p": {"electrons_per_atom": 5.0, "centre_eV": -0.78, "lower_mark_eV": -3.6, "upper_mark_eV": -0.1}}, "shares_within_0.3_eV_of_the_valence_band_top_percent": {"I 5p": 63, "C 2p": 28, "O 2p": 5, "H 1s": 2, "N 2p": 1, "the rest": 1}, "shares_within_0.3_eV_of_the_conduction_band_bottom_percent": {"C 2p": 55, "O 2p": 24, "I 5p": 7, "H 1s": 2, "N 2p": 1, "the rest": 10}, "shares_of_the_highest_filled_state_percent": {"I 5p": 77, "C 2p": 17, "H 1s": 3, "N 2p": 2, "O 2p": 1, "the rest": 1}, "shares_of_the_lowest_empty_state_percent": {"C 2p": 52, "O 2p": 20, "I 5p": 10, "H 1s": 3, "N 2p": 1, "the rest": 13}}, "structure": {"cell": {"a": 7.945, "b": 7.37, "c": 12.353, "beta": 99.56}, "sites": [["C", "2a", 0.0007, 0, 0.197], ["C", "2a", 0.1399, 0.383, 0.8669], ["C", "2a", 0.0949, 0.3694, 0.4498], ["C", "2a", 0.1549, 0.3775, 0.562], ["C", "2a", 0.1438, 0.5019, 0.3809], ["C", "2a", 0.1018, 0.0944, 0.1206], ["C", "2a", 0.2661, 0.515, 0.6052], ["C", "2a", 0.2523, 0.6411, 0.4243], ["C", "2a", 0.3149, 0.6478, 0.5367], ["C", "2a", 0.2521, 0.0145, 0.0812], ["C", "2a", 0.3283, 0.9818, 0.584], ["C", "2a", 0.278, 0.179, 0.1566], ["C", "2a", 0.4032, 0.8834, 0.7603], ["C", "2a", 0.3651, 0.1662, 0.2715], ["C", "2a", 0.4282, 0.8057, 0.5795], ["H", "2a", 0.0544, 0.6036, 0.7559], ["H", "2a", 0.0842, 0.2793, 0.9133], ["H", "2a", 0.0109, 0.2599, 0.4165], ["H", "2a", 0.0214, 0.1754, 0.0588], ["H", "2a", 0.116, 0.2758, 0.6162], ["H", "2a", 0.0844, 0.9181, 0.2565], ["H", "2a", 0.0968, 0.4976, 0.2932], ["H", "2a", 0.2294, 0.4637, 0.9243], ["H", "2a", 0.2126, 0.3122, 0.8122], ["H", "2a", 0.2106, 0.9873, 0.5253], ["H", "2a", 0.3151, 0.5167, 0.6925], ["H", "2a", 0.2892, 0.7457, 0.3709], ["H", "2a", 0.2732, 0.0375, -0.0021], ["H", "2a", 0.3067, 0.3007, 0.1143], ["H", "2a", 0.4066, 0.1007, 0.5758], ["H", "2a", 0.4704, 0.3243, 0.4692], ["O", "2a", 0.2866, 0.9827, 0.6938], ["O", "2a", 0.3282, 0.0616, 0.3402], ["O", "2a", 0.4117, 0.8786, 0.8585], ["N", "2a", 0.5027, 0.7899, 0.6955], ["I", "2a", 0.3528, 0.7546, 0.1288]], "relaxed_in": "r²SCAN+rVV10", "starting_structure": "a measured one from the Crystallography Open Database"}, "ground_state": {"method": "r²SCAN+rVV10", "program": "our DFT code", "energy_above_hull_meV_per_atom": 228, "magnetic_order": "none"}, "notes_on_the_results": {"notes": ["What a shell has below the lowest energy that is counted, as in the 2s bands of N, O and F, is left out, so its count can be short. That limit may run through a band here, so the marks and centres of N 2p may depend on it.", "The remaining notes are on the crystal's structure and ground state.", "The crystal's relaxation moved far from the starting structure.", "Its volume ends 7% smaller than in the measured structure from which it began. The calculation leaves out thermal and zero-point expansion."]}, "run_times": {"this_property": ["Our DFT code, r²SCAN+rVV10 single point with density of states (72 atoms, 48 k-points, 280-point k-mesh for the density of states): 3.5 min on 16 vCPUs (AMD EPYC)."]}}